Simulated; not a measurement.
{"formula": "Nb5Mn", "space_group": "P4/mmm", "property": "magnetic ground state among collinear orders", "method": {"name": "r²SCAN", "program": "dft", "known_error": "On metals of V to Ni other than oxides and halides in our tests, it told rightly whether a magnet has a net moment or is an antiferromagnet in 82 of 96, made strong magnets' net moments 14% too large on average, and gave moments to 13 of 22 that have no magnetic order. Its competing phases and elements may have used any of our builds. Put on one zero, their energies agreed within 0.13 meV per atom in nine of ten, but about one magnetic run in fifty ended in another state."}, "notes": ["The moments are spins alone, and a site's is that within a sphere whose radius is about 0.4 of its atom's shortest bond.", "A label such as Nb1 counts that element's sites, in the structure's order.", "Moments that are too large can reverse the polarisation's sign, as they do in iron.", "In our tests r²SCAN made most magnetic metals' net moments too large, a few by over half. A weak moment can be several times too large, and even a large one may not be real."], "caution": "Some of these results are doubtful; see the notes after them.", "values": {"magnetic_order": "ferrimagnetic", "kind_of_order_is_decided_in_this_method": false, "net_moment_μB_per_formula_unit": 1.28, "magnetisation_T": 0.14, "site_moments_μB": {"Nb1": 0.05, "Nb2": -0.53, "Nb3": -0.05, "Mn": 2.87}, "spin_polarisation_at_fermi_level_percent": -21, "list_of_orders": [{"order": "parallel spins on Mn with Nb2 opposed", "energy_meV_per_magnetic_atom": 0}, {"order": "spins opposed in none of the Mn–Mn pairs at 3.26 Å, none at 4.61 Å and all at 9.71 Å", "energy_meV_per_magnetic_atom": 4.4}, {"order": "spins opposed in 1/4 of the Mn–Mn pairs at 3.26 Å, half at 4.61 Å and none at 9.71 Å", "energy_meV_per_magnetic_atom": 61}, {"order": "spins opposed in half of the Mn–Mn pairs at 3.26 Å, all at 4.61 Å and all at 9.71 Å", "energy_meV_per_magnetic_atom": 74}, {"order": "spins opposed in all of the Mn–Mn pairs at 3.26 Å, none at 4.61 Å and none at 9.71 Å (0.5 μB on Mn)", "energy_meV_per_magnetic_atom": 217}]}, "structure": {"cell": {"a": 3.263, "c": 9.709}, "sites": [["Nb", "1a", 0, 0, 0], ["Nb", "2g", 0, 0, 0.3418], ["Nb", "2h", 0.5, 0.5, 0.1719], ["Mn", "1d", 0.5, 0.5, 0.5]], "relaxed_in": "r²SCAN", "starting_structure": "a calculated one from the Alexandria database"}, "ground_state": {"method": "r²SCAN", "program": "dft", "energy_above_hull_meV_per_atom": 50}, "notes_on_the_results": {"notes": ["By their coarse meshes of k-points, the list's energies can be several meV off.", "The polarisation is averaged over about 0.1 eV, and is negative since it favours the minority spin.", "The magnetic order is undecided, since the lowest states are too close to rank with confidence. The values are for one of them.", "This is the lowest state found from ten collinear starts. The list's distances and energies, per Mn, are from rougher runs with fewer k-points, on the structure relaxed from parallel spins. The list leaves out further states, from +77 up."]}}